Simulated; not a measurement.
{"formula": "Sn2GeSe3", "space_group": "P3m1", "property": "effective masses", "method": {"name": "r²SCAN+rVV10 without spin–orbit coupling or phonons, as the bare bands' conductivity masses, averaged over each edge's carriers at 300 K", "program": "The DFT code and BoltzTraP2 26.3.1", "known_error": "In our tests against HSE06 with spin–orbit coupling, r²SCAN's mean masses were 8% off for the electrons of 12 semiconductors and 13% off for the holes of nine, which were mostly too light."}, "notes": ["A carrier's mass is the harmonic mean over directions.", "The distance to the next band is the least at one k-point, among the states within 0.1 eV of the edge.", "Spin–orbit coupling on its heavy atoms can change the masses markedly.", "Coordinates of k are in the reciprocal axes of the conventional cell.", "The remaining notes are on the crystal's structure and ground state.", "The ground state's two gaps alone don't show whether spin–orbit coupling has inverted the bands.", "With spin–orbit coupling a gap in r²SCAN+rVV10 is usually too narrow, unless the bands are inverted, so it needn't be nearer the real one than the gap without."], "caution": "Some of these results are doubtful; see the notes after them.", "structure": {"cell": {"a": 4.112, "c": 10.496}, "sites": [["Sn", "1a", 0, 0, 0], ["Sn", "1b", "1/3", "2/3", 0.3492], ["Ge", "1c", "2/3", "1/3", 0.674], ["Se", "1a", 0, 0, 0.5475], ["Se", "1b", "1/3", "2/3", 0.8512], ["Se", "1c", "2/3", "1/3", 0.1997]], "relaxed_in": "r²SCAN+rVV10", "starting_structure": "a calculated one from the Open Quantum Materials Database"}, "values": {"electron_mass_mₑ": 0.16, "electron_masses_by_direction_mₑ": {"in the ab plane": 0.17, "along c": 0.15}, "electron_density_of_states_mass_mₑ": 0.85, "effective_density_of_conduction_states_at_300_K_per_cm3": 2e+19, "conduction_bottom_at": "near k = (0.48, 0.04, 0.49)", "distance_to_the_next_conduction_band_eV": 0.83, "hole_mass_mₑ": 0.2, "hole_density_of_states_mass_mₑ": 0.93, "effective_density_of_valence_states_at_300_K_per_cm3": 2.2e+19, "valence_top_at": "near k = (0.03, 0.49, 0.5)", "distance_to_the_next_valence_band_eV": 0.65}, "ground_state": {"method": "r²SCAN+rVV10", "program": "dft", "energy_above_hull_meV_per_atom": 58, "magnetic_order": "none"}, "notes_on_the_results": {"notes": ["Spin–orbit coupling may invert these bands, which would make these masses false.", "The remaining notes are on the crystal's structure and ground state.", "In r²SCAN+rVV10, a gap as narrow as this crystal's is often half the real one, or less."]}, "run_times": {"this_property": ["r²SCAN+rVV10 single point with band energies, 2 runs (6 atoms, 144 k-points): 5 s (bands at 2 k-points) and 10 s (bands at 50 k-points) on 4 vCPUs (AMD EPYC).", "r²SCAN+rVV10 single point with band energies, 5 runs (6 atoms, 144 k-points): from 10 s (bands at 230 k-points) to 21 s (bands at 205 k-points) on 16 vCPUs, summing to 77 s.", "BoltzTraP2, band interpolation and Boltzmann transport (6 atoms, 2 bands, 682 irreducible k-points): 37 s on 4 vCPUs (AMD EPYC).", "Together these used 24 vCPU-minutes."]}}